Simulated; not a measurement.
{"material": "amorphous Hf₄₆Si₃₆Zr₁₈ oxide", "family": "amorphous high-κ oxides", "design": {"base": "Hf", "second": "Si", "second_percent": 36, "third": "Zr", "third_percent": 18, "fourth": null, "fourth_percent": 0, "nitrogen": 0}, "nominal_atomic_percent": {"Hf": 15.33, "O": 66.67, "Si": 12.0, "Zr": 6.0}, "method": "One cell of this glass, which learned potentials quenched from the melt and DFT then relaxed. One cell's values scatter about the glass's. Springs kept the hot anions from pairing. So fast a quench leaves more disorder than a real glass has, and the composition may really crystallise or unmix. VASP then calculated the cells in r²SCAN+rVV10 at one k-point, without spin. A cell counts as relaxed if no force is over 0.15 eV/Å. A learned potential proposes how the ions follow a strain or a field, and directions in which it slides are pinned. That can leave one cell's modulus a fifth too high. The moduli are Voigt's averages, an upper bound. Neighbours are counted within 1.32 times the cation's usual distance to its three nearest anions, and their means are over the cations. The mean bond length averages each kind of bond's median. The formation energy is from the elements' crystals and molecules, whose runs had their own cutoff and k-meshes, with no correction. The electrons' responses are plain r²SCAN's. The spectrum is of independent electrons on a finer mesh, with the empty bands raised by HSE06's shift. Tauc's line is fitted where α is 30,000 to 200,000 per cm, and no gap is given where it ends well below the cells' lowest transitions. The index is at 633 nm, from ε∞ in a finite field, with that spectrum's dispersion.", "check_against_measurements": {"summary": "Against measurements on dense films and bulk glasses of oxides and oxynitrides, this method's mean error, and its root-mean-square error in a change, were: density 1% low and 5% (45 cases); Young's modulus 18% low and 21% (29 cases); index 1% high and 3% (34 cases); dielectric constant κ 3% low and 37% (76 cases); Tauc gap 13% low and 23% (31 cases, and 1 with no value). Over amorphous materials of all sorts, they were 1% high and 2% for 50 bond lengths, and 1% high and 13% for 53 coordination numbers. No formation energy or thermal conductivity was compared.", "properties": {"density": {"bar": "met", "least_change_taken_as_resolved": "12%"}, "Young's modulus": {"bar": "missed, with an error in a change of 21% (23% among films), against a bar of 11% and 64% for predicting no change", "least_change_taken_as_resolved": "26%"}, "refractive index": {"bar": "missed, with an error in a change of 4.1% among films, against a bar of 3.5% and 19% for predicting no change", "least_change_taken_as_resolved": "7%"}, "dielectric constant κ": {"bar": "missed, with an error in a change of 37% (45% among films), against a bar of 15% and 90% for predicting no change", "least_change_taken_as_resolved": "57%"}, "Tauc gap": {"bar": "missed, with an error in a change of 23%, against a bar of 9% and 39% for predicting no change", "least_change_taken_as_resolved": "26%"}, "mean bond length": {"bar": "missed, with an error in a change of 2.7% among films, against a bar of 2% and 22% for predicting no change", "least_change_taken_as_resolved": "4%"}, "mean coordination number": {"bar": "missed, with an error in a change of 13% (15% among films), against a bar of 10% and 69% for predicting no change", "least_change_taken_as_resolved": "17%"}}}, "atoms_in_the_cell": {"Hf": 16, "O": 68, "Si": 12, "Zr": 6}, "density_g_per_cm3": 5.876, "youngs_modulus_gpa": 103.075, "mean_coordination": 5.324, "mean_bond_length_angstrom": 1.968, "formation_energy_ev_per_atom": -3.399, "static_dielectric_constant": 11.488, "refractive_index": 1.861, "tauc_gap_ev": 5.677, "bulk_modulus_gpa": 90.684, "shear_modulus_gpa": 39.325, "electronic_dielectric_constant": 3.38, "hse06_gap_between_levels_at_gamma_ev": 5.448, "failures": [], "structure_from_the_learned_potential": {"cubic_cell_side_angstrom": 11.163, "positions_angstrom": {"Hf": [[0.079, 10.727, 6.146], [1.732, 9.491, 3.176], [2.518, 11.022, 0.195], [7.691, 0.05, 4.758], [6.105, 6.179, 6.567], [0.155, 2.98, 6.506], [10.694, 6.892, 7.108], [2.518, 3.469, 1.321], [7.85, 3.027, 10.244], [8.686, 1.279, 7.728], [2.378, 5.32, 6.428], [5.394, 1.211, 7.126], [4.471, 6.411, 2.862], [5.148, 8.961, 5.255], [6.713, 10.989, 10.171], [9.34, 6.34, 10.162]], "O": [[9.954, 6.913, 5.289], [3.023, 9.902, 9.724], [7.696, 5.205, 6.34], [1.002, 0.851, 10.206], [9.473, 5.613, 0.883], [8.992, 7.268, 8.173], [4.048, 1.416, 5.786], [1.717, 10.096, 7.045], [7.171, 1.706, 6.295], [6.056, 6.279, 8.698], [9.946, 3.187, 2.115], [2.698, 1.6, 1.081], [5.474, 7.698, 1.737], [1.176, 4.211, 11.125], [9.314, 2.991, 6.893], [10.955, 1.055, 7.757], [7.75, 1.124, 0.13], [2.377, 5.061, 8.757], [7.033, 1.621, 8.854], [8.036, 10.426, 8.586], [3.909, 8.613, 7.587], [2.377, 6.018, 4.542], [6.121, 2.11, 2.575], [10.451, 8.973, 6.996], [2.629, 5.664, 2.108], [3.781, 3.077, 3.235], [7.276, 7.123, 10.944], [5.204, 10.794, 8.442], [3.361, 8.31, 2.747], [8.325, 9.176, 4.992], [2.547, 11.16, 3.777], [0.206, 5.17, 3.001], [0.742, 1.335, 5.397], [2.127, 3.438, 5.914], [9.151, 11.114, 6.24], [7.976, 10.942, 2.826], [9.492, 8.213, 10.915], [4.224, 10.147, 1.053], [11.141, 5.861, 9.309], [8.432, 1.874, 4.113], [8.518, 4.663, 9.517], [1.629, 7.367, 6.967], [1.267, 2.837, 2.968], [5.03, 1.005, 10.682], [4.564, 6.347, 10.615], [8.378, 4.791, 3.352], [9.616, 1.931, 9.61], [7.29, 9.669, 0.355], [7.809, 3.592, 1.019], [8.57, 8.079, 2.21], [4.389, 2.495, 8.465], [5.924, 3.633, 10.049], [11.116, 9.776, 4.326], [6.542, 8.127, 6.675], [0.583, 3.192, 8.77], [3.115, 8.855, 5.256], [5.499, 8.715, 9.727], [5.234, 6.894, 4.74], [0.374, 5.058, 6.771], [0.712, 7.606, 3.132], [10.44, 3.52, 4.734], [6.082, 3.716, 4.685], [5.473, 9.66, 3.462], [3.679, 3.487, 10.743], [4.322, 5.271, 7.09], [1.336, 10.038, 1.381], [6.055, 10.65, 5.883], [5.4, 4.774, 2.365]], "Si": [[2.486, 8.74, 6.747], [4.754, 2.432, 10.064], [5.402, 3.394, 3.251], [0.042, 1.677, 9.292], [1.458, 6.162, 3.18], [5.874, 7.159, 10.102], [4.713, 9.099, 2.123], [8.175, 8.37, 0.661], [1.02, 4.614, 9.579], [11.054, 3.605, 3.253], [8.879, 4.501, 1.851], [4.307, 9.518, 8.905]], "Zr": [[8.393, 9.024, 7.175], [9.72, 8.229, 3.846], [2.627, 1.81, 4.475], [8.142, 3.67, 5.114], [4.4, 4.934, 9.201], [7.958, 1.595, 2.115]]}}, "structure_relaxed_by_dft": {"cubic_cell_side_angstrom": 11.092, "positions_angstrom": {"Hf": [[0.056, 10.58, 6.151], [1.767, 9.392, 3.199], [2.247, 11.013, 0.271], [7.581, 11.086, 4.615], [5.939, 5.727, 5.827], [0.185, 2.885, 6.486], [10.566, 6.765, 7.083], [2.554, 3.516, 1.3], [7.678, 3.021, 10.1], [8.569, 1.174, 7.603], [2.37, 5.2, 6.52], [5.334, 1.075, 7.056], [4.531, 6.45, 2.23], [5.287, 8.722, 5.027], [6.636, 10.933, 10.07], [9.215, 6.334, 10.075]], "O": [[9.85, 6.703, 5.247], [2.829, 10.021, 9.752], [7.617, 5.016, 6.355], [0.728, 0.879, 10.316], [9.435, 5.593, 0.864], [8.844, 7.186, 8.117], [4.193, 1.397, 5.56], [1.726, 9.908, 6.964], [7.08, 1.649, 6.152], [5.8, 6.668, 9.183], [9.846, 3.145, 2.057], [2.661, 1.667, 1.008], [5.563, 8.079, 1.361], [1.162, 4.248, 11.089], [9.265, 2.89, 6.812], [10.871, 0.983, 7.745], [7.712, 1.173, 0.084], [2.385, 5.092, 8.756], [6.903, 1.565, 8.694], [7.905, 10.298, 8.448], [3.683, 8.328, 8.014], [2.3, 5.801, 4.639], [6.166, 2.099, 2.719], [10.247, 8.826, 6.849], [2.631, 5.695, 2.125], [3.744, 3.07, 3.199], [7.37, 7.198, 11.062], [5.061, 10.643, 8.399], [3.572, 8.356, 2.783], [8.175, 9.031, 4.877], [2.612, 11.01, 3.837], [0.229, 5.106, 2.933], [0.742, 1.249, 5.367], [2.173, 3.299, 5.99], [9.067, 10.993, 6.09], [8.076, 10.878, 2.709], [9.637, 8.199, 10.792], [4.033, 10.364, 1.155], [11.028, 5.831, 9.225], [8.442, 1.808, 4.079], [8.474, 4.618, 9.438], [1.553, 7.227, 6.936], [1.262, 2.768, 2.928], [5.114, 1.186, 10.617], [4.534, 6.357, 0.078], [8.305, 4.732, 3.319], [9.414, 1.952, 9.451], [7.488, 9.732, 0.299], [7.693, 3.622, 0.947], [8.732, 8.114, 2.199], [4.166, 2.237, 8.317], [5.806, 3.708, 9.617], [0.005, 9.695, 4.315], [6.412, 7.671, 6.391], [0.561, 3.162, 8.757], [3.363, 8.564, 5.468], [5.309, 8.95, 10.099], [5.38, 6.802, 4.123], [0.357, 4.931, 6.766], [0.811, 7.524, 3.242], [10.405, 3.467, 4.69], [5.948, 3.952, 4.636], [5.646, 9.831, 3.375], [3.701, 3.593, 10.66], [4.392, 5.34, 7.081], [1.157, 9.936, 1.481], [6.124, 10.34, 5.972], [5.34, 4.671, 2.16]], "Si": [[2.533, 8.534, 6.865], [4.622, 2.483, 9.846], [5.349, 3.406, 3.196], [11.007, 1.689, 9.26], [1.485, 6.057, 3.267], [5.76, 7.438, 10.694], [4.764, 9.346, 2.091], [8.372, 8.451, 0.656], [1.007, 4.617, 9.534], [10.982, 3.548, 3.189], [8.783, 4.493, 1.796], [4.14, 9.486, 9.057]], "Zr": [[8.137, 8.838, 7.04], [9.739, 8.135, 3.896], [2.612, 1.776, 4.455], [8.211, 3.565, 5.096], [4.476, 5.248, 9.279], [7.999, 1.612, 2.046]]}}, "run_times": ["melt and quench on the learned potential PET-MAD-S 1.6 (with VASP's single points, to correct its pressure), 6 runs (99 to 102 atoms): 6,435 to 7,850 s each on 4 vCPUs (AMD EPYC).", "r²SCAN+rVV10 relaxation in VASP, 6 runs (99 to 102 atoms): 323 to 2,052 s each on 16 vCPUs (AMD EPYC, Intel Xeon).", "r²SCAN response to a field in VASP, 4 runs (99 to 102 atoms): 1,899 to 3,934 s each on 16 vCPUs (AMD EPYC).", "r²SCAN+rVV10 force constants in VASP, 4 runs (99 to 102 atoms): 661 to 867 s each on 16 vCPUs (AMD EPYC).", "r²SCAN+rVV10 elastic constants in VASP, 6 runs (99 to 102 atoms): 770 to 1,209 s each on 16 vCPUs (AMD EPYC, Intel Xeon).", "HSE06 levels in VASP, 4 runs (99 to 102 atoms): 173 to 305 s each on 16 vCPUs (AMD EPYC, Intel Xeon).", "r²SCAN optical spectrum in VASP, 4 runs (99 to 102 atoms): 730 to 966 s each on 16 vCPUs (AMD EPYC)."]}